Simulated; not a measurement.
{"material": "amorphous Ni₆₅Hf₁₆N₁₀Co₉", "nominal_atomic_percent": {"Co": 9.0, "Hf": 16.0, "N": 10.0, "Ni": 65.0}, "how_its_cells_were_made": "The learned potential PET-OMat-S 1.0 cooled 6 melts of about 100 atoms (starting temperature 3300 to 3800 K) at 74 to 84 K/ps, with its pressure corrected to DFT's, to 45% of their starting temperature, and then to 300 K in a few ps. VASP, in r²SCAN at one k-point, with collinear spin from a ferromagnetic start, then relaxed each glass's atoms and volume at 0 K. Springs keep nitrogen atoms from pairing while a cell is hot, so a real melt might lose that nitrogen as gas. So fast a quench leaves more disorder than a real glass has, and the composition may really crystallise or unmix.", "cell": "Number 5 of 6. One cell's values scatter about the glass's.", "atoms_in_the_cell": {"Co": 9, "Hf": 16, "N": 9, "Ni": 64}, "structure": {"method": "A learned potential's quench, relaxed in r²SCAN by VASP.", "cubic_cell_side_angstrom": 10.524, "positions_angstrom": {"Co": [[10.33, 5.17, 8.05], [4.24, 7.29, 3.26], [8.56, 9.58, 0.52], [5.36, 5.67, 5.64], [7.05, 3.88, 4.55], [10.04, 5.38, 4.2], [7.84, 2.28, 6.1], [3.14, 6.66, 1.37], [9.02, 4.32, 5.98]], "Hf": [[0.6, 3.31, 10.15], [5.06, 1.56, 2.33], [8.42, 7.05, 2.7], [1.53, 7.43, 7.3], [6.95, 4.2, 1.6], [4.1, 0.45, 10.15], [4.88, 8.86, 7.03], [7.02, 10.08, 8.82], [1.11, 0.7, 4.03], [7.59, 7.16, 10.19], [0.48, 9.0, 1.7], [0.58, 6.49, 10.41], [9.02, 2.51, 3.51], [4.99, 1.62, 7.04], [3.01, 5.17, 4.28], [0.29, 9.57, 9.05]], "N": [[1.71, 9.51, 7.3], [7.31, 8.39, 1.46], [1.75, 7.86, 9.38], [4.67, 10.49, 8.27], [9.7, 8.15, 10.35], [6.9, 2.44, 3.02], [6.25, 8.1, 8.59], [5.35, 0.08, 5.61], [8.42, 5.71, 1.09]], "Ni": [[4.8, 3.36, 4.58], [4.91, 3.09, 0.02], [2.49, 0.34, 1.95], [1.23, 6.87, 4.85], [4.25, 4.39, 2.02], [7.99, 5.45, 7.78], [3.65, 6.07, 7.1], [5.73, 6.29, 8.32], [10.08, 0.72, 1.37], [8.95, 4.79, 10.0], [7.14, 2.12, 8.31], [2.85, 2.69, 3.27], [0.48, 0.06, 6.43], [2.61, 0.46, 7.95], [7.68, 0.94, 1.99], [0.62, 1.76, 8.18], [4.2, 9.23, 1.82], [4.46, 4.36, 8.59], [5.14, 5.62, 0.1], [10.24, 2.34, 5.97], [0.08, 8.86, 4.52], [8.28, 8.47, 4.85], [2.93, 4.64, 10.48], [2.87, 2.61, 8.95], [0.8, 6.69, 2.57], [0.84, 3.48, 4.17], [6.27, 4.0, 6.92], [7.36, 7.66, 7.0], [6.7, 9.34, 3.06], [2.47, 9.64, 5.62], [9.14, 1.08, 9.74], [7.12, 10.11, 6.2], [1.07, 4.7, 6.14], [2.52, 8.86, 0.19], [2.89, 2.51, 0.95], [3.51, 7.55, 5.34], [9.44, 7.35, 8.46], [8.99, 0.79, 7.47], [1.48, 0.84, 10.35], [9.28, 9.06, 6.87], [0.76, 2.46, 2.05], [5.88, 5.68, 3.38], [4.56, 9.57, 4.22], [6.04, 7.77, 4.81], [6.4, 1.16, 4.44], [3.51, 3.81, 6.54], [2.06, 2.12, 6.13], [3.79, 1.14, 4.75], [8.89, 2.74, 0.79], [4.94, 8.2, 10.08], [1.77, 4.59, 2.0], [9.18, 3.18, 8.2], [2.03, 4.78, 8.32], [5.75, 7.33, 1.63], [6.74, 1.66, 10.51], [6.71, 4.13, 9.4], [9.7, 6.73, 6.18], [3.27, 6.71, 9.34], [7.69, 6.09, 5.07], [9.07, 9.89, 3.03], [6.22, 9.91, 0.8], [9.09, 0.37, 5.08], [2.34, 8.68, 3.39], [9.89, 4.72, 1.85]]}}, "density": {"method": "The volume that VASP's r²SCAN gave after the learned potential's quench.", "known_error": "Against 31 measured amorphous metals it was 3% high on average, and its root-mean-square error in a change was 9%.", "g_per_cm3": 10.4}}